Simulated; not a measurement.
{"formula": "PdBr3F", "space_group": "C2/m", "property": "band gap", "method": {"name": "HSE06, without phonons or spin–orbit coupling", "program": "dft", "known_error": "In our tests HSE06 closed several narrow gaps, of up to 0.3 eV, and an optical one of 0.75 eV. A zero can also be false where the real crystal has a lower symmetry."}, "notes": ["The calculation keeps the crystal's symmetry, so it could miss a gap that needs orbitals or charges to order, or atoms to pair."], "caution": "The crystal's structure or ground state is in some doubt; see the notes after the results.", "values": {"band_gap_eV": 0.0}, "structure": {"cell": {"a": 9.218, "b": 10.62, "c": 5.675, "beta": 122.25}, "sites": [["Pd", "2a", 0, 0, 0], ["Pd", "2d", 0, 0.5, 0.5], ["Br", "4g", 0, 0.2316, 0], ["Br", "4h", 0, 0.2643, 0.5], ["Br", "4i", 0.2251, 0, 0.495], ["F", "4i", 0.3653, 0, 0.0983]], "relaxed_in": "r²SCAN", "starting_structure": "a calculated one from the Alexandria database"}, "ground_state": {"method": "r²SCAN", "program": "dft", "energy_above_hull_meV_per_atom": 76, "band_gap_eV": 0.0, "magnetic_order": "none"}, "notes_on_the_results": {"notes": ["The remaining notes are on the crystal's structure and ground state.", "In our runs, under 1% of the halogen-rich crystals that began from a measured structure were metals without moments. So the real crystal may distort, split its valences or take moments, and have a gap, though HSE06 seldom opened one in such a metal's own structure."]}, "run_times": {"this_property": ["HSE06 single point with band energies (10 atoms, 75 k-points, bands at 8 k-points): 46 s on 16 vCPUs (Intel Xeon).", "HSE06 single point (10 atoms, 75 k-points): 21 s on 16 vCPUs (Intel Xeon).", "Together these used 18 vCPU-minutes."]}}